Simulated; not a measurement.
{"formula": "CaPdAuSn", "space_group": "F-43m", "property": "orbital make-up of the electronic states", "method": {"name": "r²SCAN, with Löwdin's projections of the states", "program": "our DFT code", "known_error": "In our tests on 61 crystals, our DFT code and VASP agreed within 0.05 eV on a centre and 1 point on a share nine times in ten, but another choice of orbitals often changes a share by 10 to 60% of itself, and typically moves a centre by 0.1 eV, or by 0.3 for an early metal's d and 0.7 for a metal's p."}, "notes": ["Our DFT code projects the states on free atoms' orbitals, made orthogonal by Löwdin's method, and our own script averages over energy, so counts and shares are approximate.", "A shell's centre is the mean energy of the middle 80% of its filled states, over all its element's atoms, and its marks are the means around their 10% and 90% points. Its count includes its share of the bonds, so a formally empty shell has one too.", "Energies are from the Fermi level, and states are counted down to −12 eV, or −17 for Sn 5s and Sn 5p. A shell may have gaps between its marks, so its centre is a mean and needn't be a level. Weight in a distant band can pull a mark far out, and the centre too.", "Densities of states are of both spins, and are converged to about 5%, except beside narrow peaks and in dips. Those at the Fermi level are averaged over about 0.1 eV, so beside a steep edge they take in its tail.", "The rest of the states lies in shells that aren't named, such as most elements' outer s, or in no orbital, as between the atoms. Most metals' empty p shells aren't projected on, so their neighbours' counts and shares take in part of that weight.", "The empty d shell of Ca is projected on for the shares, and not for the counts.", "The d shell of Ca is wide enough to take in part of the neighbours' states, so its weight at the Fermi level can be too high.", "These states are calculated without spin–orbit coupling, which would split Au 5d and Sn 5p."], "structure": {"cell": {"a": 6.86}, "sites": [["Ca", "4a", 0, 0, 0], ["Pd", "4c", 0.25, 0.25, 0.25], ["Au", "4d", 0.75, 0.75, 0.75], ["Sn", "4b", 0.5, 0.5, 0.5]], "relaxed_in": "r²SCAN", "starting_structure": "a calculated one from the Alexandria database"}, "values": {"filled_shells": {"Pd 4d": {"electrons_per_atom": 9.6, "centre_eV": -2.69, "lower_mark_eV": -3.9, "upper_mark_eV": -1.6}, "Au 5d": {"electrons_per_atom": 9.7, "centre_eV": -4.89, "lower_mark_eV": -5.5, "upper_mark_eV": -3.6}, "Sn 5s": {"electrons_per_atom": 1.6, "centre_eV": -7.51, "lower_mark_eV": -9.0, "upper_mark_eV": -1.8}, "Sn 5p": {"electrons_per_atom": 3.2, "centre_eV": -3.07, "lower_mark_eV": -5.7, "upper_mark_eV": -0.5}}, "states_at_the_fermi_level_per_eV_per_atom": 0.38, "mean_states_per_eV_per_atom_in_ranges_from_the_fermi_level": {"−1.5 to 0 eV": 0.47, "−0.3 to 0 eV": 0.37, "0 to 0.3 eV": 0.38, "0 to 1.5 eV": 0.32}, "shares_at_the_fermi_level_percent": {"Sn 5p": 37, "Ca 3d": 20, "Pd 4d": 17, "Au 5d": 6, "Sn 5s": 4, "the rest": 17}, "states_at_the_fermi_level_per_eV_per_atom_of_its_element": {"Ca 3d": 0.3, "Pd 4d": 0.25, "Au 5d": 0.091, "Sn 5s": 0.059, "Sn 5p": 0.56}}, "ground_state": {"method": "r²SCAN", "program": "our DFT code", "energy_above_hull_meV_per_atom": 119, "magnetic_order": "none"}, "notes_on_the_results": {"notes": ["Within 1.5 eV of the Fermi level the density of states, per eV and atom and averaged over about 0.1 eV, is highest (0.79) at the lower end of that range. Within 1.5 eV of the Fermi level it is lowest (0.25) at +0.90 eV."]}, "run_times": {"this_property": ["Our DFT code, r²SCAN single point with density of states, 2 runs (4 atoms, 9×9×9 k-mesh, 17×17×17 k-mesh for the density of states): 16 to 18 s each on 4 vCPUs (AMD EPYC).", "Of these, the runs added for the analysis of the shells (methods run: r²SCAN) used 72 vCPU-seconds.", "Of these, the runs added for the analysis of the Fermi level (methods run: r²SCAN) used 64 vCPU-seconds.", "A calculation may also rest on runs that weren't added for it."]}}